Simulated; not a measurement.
{"formula": "BiSb3Te6", "space_group": "Cm", "property": "point defect", "of": {"defect": "N on Te's site", "site": ["Te", "2a", 0.7718, 0, 0.5937]}, "method": {"name": "r²SCAN+rVV10 supercell at one k-point, searched from several starting structures in PBEsol, corrected for its size, and set against HSE06's band edges", "program": "VASP 6.6.1, with our DFT code for the band edges and the permittivity, and pydefect 0.10.1 for the correction", "known_error": "Twenty-four acceptors' levels were 0.26 eV from measured ones on average, and mostly too deep; formation energies were 0.5 eV off for Schottky and Frenkel pairs, nearly all in halides, and a like calculation of neutral oxygen vacancies was 0.8 eV off."}, "notes": ["N₂ is taken as no richer than at 1000 K and 1 bar, and all else is at 0 K.", "Only the nearest neighbours are listed, so longer bonds may be left out.", "The remaining notes are on the crystal's structure and ground state.", "The ground state's two gaps alone don't show whether spin–orbit coupling has inverted the bands.", "Without spin–orbit coupling, the gap in r²SCAN+rVV10 of a compound of Pb, Bi or Po can be far wider than the real one, as it is in PbTe and Bi₂Te₃.", "With spin–orbit coupling a gap in r²SCAN+rVV10 is usually too narrow, unless the bands are inverted, so it needn't be nearer the real one than the gap without."], "caution": "Some of these results are doubtful; see the notes after them.", "values": {"host_band_gap_eV": 0.52, "stable_charges": [0, -1], "transition_levels": [{"charges": "0/-1", "above_valence_band_eV": 0.0, "below_conduction_band_eV": 0.52, "kind": "shallow acceptor"}], "formation_energy_with_fermi_level_at_valence_band_top_eV": {"0": 3.1, "-1": 3.11}, "formation_energy_with_fermi_level_in_mid_gap_eV": 2.85, "growth_for_these_energies": {"favours_the_defect": "most", "chemical_potentials_from_elements_at_0_K_eV": {"N": -1.03, "Te": -0.22}, "in_equilibrium_with": ["N₂ gas at 1000 K and 1 bar", "elemental Sb", "solid Bi₂Te₃ from the Materials Project"]}}, "structure": {"cell": {"a": 20.88, "b": 4.313, "c": 7.473, "beta": 96.87}, "sites": [["Bi", "2a", 0, 0, 0], ["Sb", "2a", 0.1931, 0, 0.3981], ["Sb", "2a", 0.4961, 0, 0.5022], ["Sb", "2a", 0.6881, 0, 0.8981], ["Te", "2a", 0.095, 0, 0.6962], ["Te", "2a", 0.2715, 0, 0.0896], ["Te", "2a", 0.4147, 0, 0.7988], ["Te", "2a", 0.5965, 0, 0.2028], ["Te", "2a", 0.7718, 0, 0.5937], ["Te", "2a", 0.9153, 0, 0.3132]], "relaxed_in": "r²SCAN+rVV10", "starting_structure": "a calculated one from the Alexandria database"}, "ground_state": {"method": "r²SCAN+rVV10", "program": "our DFT code", "energy_above_hull_meV_per_atom": 0, "magnetic_order": "none"}, "notes_on_the_results": {"notes": ["Charges from +1 to −1 were calculated, in a supercell of 50 atoms whose images lie 11.4 Å apart. There, at one mean-value k-point, away from Γ, VASP relaxed nine defect structures with PBEsol, and then, with r²SCAN+rVV10, the best at each charge that the defect held. A relaxation stops, often at its first step in the second functional, once it is predicted to gain under 4 meV more in the first or 8 meV in the second, and that gain is counted. One that runs out of steps may have up to 50 meV left. The size correction (after Kumagai and Oba) uses a static permittivity of 24 to 196 by axis, from our DFT code's perturbation theory with r²SCAN. That functional gives this crystal a direct gap of only 0.38 eV, so the permittivity is a rough one, from a coarse k-mesh that avoids the points of high symmetry. Of three sites it is on the one that is lowest at a charge of −1, by 0.11 and 0.57 eV in PBEsol. Its other charges were started only there, and on another site its levels may differ. Of the six sites that Te has, only three were calculated.", "Aligned by the mean electrostatic potential, HSE06's valence-band top lies 0.12 eV below r²SCAN+rVV10's, and its conduction-band bottom 0.04 eV above r²SCAN+rVV10's, whose gap is 0.35 eV with the supercell's settings. These values leave out spin–orbit coupling, which narrows the ground state's gap by 0.29 eV. Unless it is said below, a deep level stays put while those edges move, so its depth changes by that edge's shift.", "The level (0/−1) is shallow: no deeper state of its hole was found by a search that began in PBEsol, and a hydrogen-like model with a calculated band mass of 0.16 free-electron masses binds it by under 0.01 eV.", "At a charge of −1, it has 3 Sb at 2.15 Å, where Te had 3 Sb at 2.99 to 3.03 Å, and lies 1.1 Å off the site.", "With the Fermi level at the valence-band top, the formation energy is 4.44 eV at a charge of +1. By these runs that charge is never stable, and in a larger cell the defect may not keep it."]}, "run_times": {"this_property": ["Our DFT code, r²SCAN single point, 2 runs (10 atoms): 8 s (36 k-points) and 26 s (135 k-points) on 4 vCPUs (AMD EPYC).", "Our DFT code, r²SCAN single point with band energies (10 atoms, 80 k-points, bands at 130 k-points): 25 s on 16 vCPUs (AMD EPYC).", "Our DFT code, r²SCAN single point with band energies, 3 runs (10 atoms): from 19 s (64 k-points, bands at 4 k-points) to 23 s (80 k-points, bands at 5 k-points) on 4 vCPUs (AMD EPYC), summing to 63 s.", "Our DFT code, HSE06 single point with band energies (10 atoms, 64 k-points, bands at 6 k-points): 6.8 min on 16 vCPUs (AMD EPYC).", "Our DFT code, r²SCAN DFPT permittivity and Born charges with their ground state (10 atoms, 25 k-points): 2.1 min on 16 vCPUs (AMD EPYC).", "Our DFT code, r²SCAN DFPT Γ-point phonons with their ground state (10 atoms, 25 k-points): 9.8 min on 16 vCPUs (AMD EPYC).", "pydefect, finite-size charge corrections, 8 runs: 2 to 3 s each on 4 vCPUs (Intel Xeon), summing to 20 s.", "Its runs, timed or not, include those on the perfect crystal, and any on an element, but not those behind its hull of competing phases."]}}